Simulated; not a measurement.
{"formula": "K2Cd(SeO3)2", "space_group": "R-3m", "property": "point defect", "of": {"defect": "O vacancy"}, "method": {"name": "r²SCAN supercell at one k-point, searched from several starting structures in PBEsol, corrected for its size, and set against HSE06's band edges", "program": "VASP 6.6.1, with our DFT code for the band edges and the permittivity, our DFT code for the search for higher spins, and pydefect 0.10.1 for the correction", "known_error": "Seven anion vacancies' levels were 0.6 eV from measured ones on average; formation energies were 0.5 eV off for Schottky and Frenkel pairs, nearly all in halides, and a like calculation of neutral oxygen vacancies was 0.8 eV off."}, "notes": ["Charges from +2 to −2 were calculated, in a supercell of 66 atoms whose images lie 10.7 Å apart. There, at one mean-value k-point, away from Γ, VASP relaxed ten defect structures with PBEsol, and then, with r²SCAN, the best at each charge that the defect held. A relaxation stops, often at its first step in the second functional, once it is predicted to gain under 4 meV more in the first or 8 meV in the second, and that gain is counted. One that runs out of steps may have up to 50 meV left. The size correction (after Kumagai and Oba) uses a static permittivity of 5.0 to 10.4 by axis.", "The remaining notes are on the crystal's structure and ground state.", "The gap in r²SCAN is typically 20 to 30% too narrow, by our tests."], "caution": "Some of these results are doubtful; see the notes after them.", "values": {"host_band_gap_eV": 5.47, "stable_charges": null, "transition_levels": [{"charges": "+2/+1", "above_valence_band_eV": null, "below_conduction_band_eV": null}, {"charges": "+1/0", "above_valence_band_eV": 2.24, "below_conduction_band_eV": 3.23}], "formation_energy_with_fermi_level_at_valence_band_top_eV": {"+2": null, "+1": -0.8, "0": 1.44}, "formation_energy_with_fermi_level_in_mid_gap_eV": 1.44, "growth_for_these_energies": {"favours_the_defect": "most", "chemical_potentials_from_elements_at_0_K_eV": {"O": -1.46}, "in_equilibrium_with": ["solid K₂SeO₃ (structure by analogy)", "solid CdSe from the Materials Project"]}, "opposite_growth": {"chemical_potentials_from_elements_at_0_K_eV": {"O": -1.1}, "in_equilibrium_with": ["O₂ gas at 1000 K and 1 bar"], "adds_to_formation_energy_eV": 0.36}, "unpaired_electrons": {"+2": 0, "+1": 1, "0": 0}, "capture_of_a_carrier": {"charge_before": 1, "captures": "electron", "zero_phonon_line_eV": 3.23, "relaxation_energy_eV": 1.04, "mean_phonon_energy_meV": 70, "huang_rhys_factor": null, "classical_barrier_to_nonradiative_capture_eV": null, "emission_peak_if_radiative_eV": 2.18, "emission_width_at_300_K_eV": 0.68}}, "structure": {"cell": {"a": 5.699, "c": 18.914}, "sites": [["K", "6c", 0, 0, 0.196], ["Cd", "3a", 0, 0, 0], ["Se", "6c", 0, 0, 0.3762], ["O", "18h", 0.1561, 0.8439, 0.5861]], "relaxed_in": "r²SCAN", "starting_structure": "a measured one from the Crystallography Open Database"}, "ground_state": {"method": "r²SCAN", "program": "our DFT code", "energy_above_hull_meV_per_atom": 0, "magnetic_order": "none"}, "notes_on_the_results": {"notes": ["Aligned by the mean electrostatic potential, HSE06's valence-band top lies 0.63 eV below r²SCAN's, and its conduction-band bottom 0.37 eV above r²SCAN's, whose gap is 4.46 eV with the supercell's settings. Unless it is said below, a deep level stays put while those edges move, so its depth changes by that edge's shift.", "At a charge of +2, its nearest Se (at first 1.70 Å away) moves about 0.05 Å inwards. At a charge of +1, with one unpaired electron and 95% of the atoms' spin on one Se and two O, its nearest Se (at first 1.70 Å away) moves about 0.2 Å inwards. At a charge of 0, its nearest Se (at first 1.70 Å away) moves about 0.1 Å inwards. At a charge of −2, one O atom nearby moves 1.1 Å, and then has 2 Se at 2.10 to 2.69 Å, 1 Cd at 2.11 Å and 2 K at 2.55 to 2.80 Å, while one other O atom moves 1.0 Å.", "Where a closed shell's last filled and first empty orbitals lay close in energy and were at least partly localised, our DFT code relaxed it in r²SCAN both without spin and as a triplet. For the charge of +2, where they lay 0.10 eV apart, the triplet puts a hole into the valence band, and so isn't counted as a state of the defect; its total energy is 0.22 eV higher than the closed shell's. No state with opposed spins and no net moment was sought.", "At a charge of +1 the defect can capture an electron from the conduction-band bottom, which frees 3.23 eV. The atoms then move, by 5.5 amu^½ Å in mass-weighted distance, and give 1.04 eV to phonons, so the emission peaks at 2.18 eV. Of that relaxation, 0.42 eV is the correction for the cell's size, mostly for the ions' polarisation beyond it. The motion and its forces are only those within the cell. By the forces that set off that motion, the phonons' mean energy is 70 meV. That makes the band 0.64 eV wide at half its height in the cold, and 0.68 eV at 300 K. The classical barrier to capture and the Huang–Rhys factor are too sensitive to the small forces that were left on the initial structure to be given. Any error in HSE06's gap passes into these energies. Stiff modes rule the phonons' mean energy, and far softer ones the atoms' motion, so a Huang–Rhys factor made from that energy couldn't be trusted. The electron is taken from its band's edge, though by this method it first traps itself in this crystal, by 1.00 eV, which would lower the zero-phonon line by as much. In our tests in GaN, this method's emission peaks were 0.15 to 0.9 eV too low.", "This method gives each carrier all of its band edge's move from r²SCAN to HSE06, or none of it, though a carrier may really take a part. Carriers that several atoms near the defect share are given none, which may leave the calculated state too low at a charge of +2. So the energy at a charge of +2 turns on that, and isn't settled. That leaves the list of stable charges and the level (+2/+1) unsettled.", "At a charge of −2, but for the move of the conduction-band bottom to HSE06's, electrons are bound hardly more deeply than in the perfect crystal, if at all, and may lie on the host. So that charge isn't counted. Whether a charge more negative than 0 is stable isn't known, since that turns on an energy that this method can't give.", "These numbers aren't settled, and are only for information. The charges that came out stable are +2, +1, 0 and −2. With the Fermi level at the valence-band top, the formation energy came out at −0.97 eV at a charge of +2, 6.09 eV at −1 and 10.25 eV at −2. Counted from the valence-band top, the runs put the level (+2/+1) at 0.17 eV and the level (0/−2) at 4.41 eV.", "O₂ is taken as no richer than at 1000 K and 1 bar, and all else is at 0 K. With the Fermi level less than 0.80 eV above the valence-band top its energy is below zero, so it would form until it had pushed the Fermi level back.", "By this method, the last hole at a charge of +2 is bound hardly more deeply, if at all, than one that traps itself in the perfect crystal, which gains 0.87 eV with its self-interaction avoided. So it may belong or pass to the host, and that charge may not be stable. Only the nearest neighbours are listed, so longer bonds may be left out. HSE06 often makes so wide a gap too narrow, by a few tenths of an eV or, in the widest, by over 2 eV, so levels may lie further from one edge or both than is given, and one just inside the true gap may be missed. The edges' error also passes into the formation energies of charged states, and of those with a shallow or localised carrier."]}, "run_times": {"this_property": ["Our DFT code, r²SCAN single point (11 atoms, 4×4×4 k-mesh): 6 s on 4 vCPUs (Intel Xeon).", "Our DFT code, HSE06 single point with band energies (11 atoms, 36 k-points, bands at 3 k-points): 32 s on 16 vCPUs (Intel Xeon).", "Our DFT code, r²SCAN single point with band energies (11 atoms, 100 k-points, bands at 4 k-points): 9 s on 4 vCPUs (Intel Xeon).", "Our DFT code, r²SCAN DFPT Γ-point phonons, permittivity and Born charges with their ground state (11 atoms, 4×4×4 k-mesh, further k-points of its own for the field's response): 27 s on 16 vCPUs (Intel Xeon).", "pydefect, finite-size charge corrections, 14 runs: 2 to 3 s each on 4 vCPUs, summing to 34 s.", "Our DFT code, r²SCAN relaxation of a supercell's atoms, to compare its spins, 2 runs (65 atoms, 1 k-point): 2.3 min (4 steps) and 3.7 min (spin-polarised, 7 steps) on 4 vCPUs.", "Its runs, timed or not, include those on the perfect crystal, and any on an element, but not those behind its hull of competing phases."]}}